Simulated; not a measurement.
{"formula": "Na2MnCrF7", "space_group": "P3_121", "property": "a calculation that gave no result", "of": {"calculation": "magnetocrystalline anisotropy", "settings": {"functional": "r2SCAN", "self-consistent": false}}, "method": {"name": "magnetocrystalline anisotropy, for the crystal as relaxed in r²SCAN+U (U = 1.7 eV on Mn and 1 eV on Cr)", "program": "dft"}, "notes": ["The remaining notes are on the crystal's structure and ground state.", "In our tests on five chlorides and bromides, the gap in r²SCAN with a U was up to 1.5 eV too narrow. We have tested no fluoride, whose gap may be several eV too narrow.", "r²SCAN+U can choose the wrong magnetic order, or give one to a crystal that really has none."], "caution": "The crystal's structure or ground state is in some doubt; see the notes after the results.", "structure": {"cell": {"a": 7.386, "c": 18.14}, "sites": [["Na", "3a", 0.1605, 0, "1/3"], ["Na", "3b", 0.1393, 0, "5/6"], ["Na", "6c", 0.1058, 0.4946, 0.8359], ["Mn", "6c", 0.1647, 0.5063, 0.3266], ["Cr", "3a", 0.6672, 0, "1/3"], ["Cr", "3b", 0.6864, 0, "5/6"], ["F", "6c", 0.0455, 0.6186, 0.9547], ["F", "6c", 0.0484, 0.2351, 0.0299], ["F", "6c", 0.0517, 0.2006, 0.5499], ["F", "6c", 0.0815, 0.7065, 0.5644], ["F", "6c", 0.15, 0.5693, 0.2153], ["F", "6c", 0.1873, 0.5697, 0.6931], ["F", "6c", 0.1973, 0.4221, 0.4324]], "relaxed_in": "r²SCAN+U (U = 1.7 eV on Mn and 1 eV on Cr)", "starting_structure": "a measured one from the Crystallography Open Database"}, "ground_state": {"method": "r²SCAN+U", "program": "dft", "energy_above_hull_meV_per_atom": 19, "magnetic_order": "ferrimagnetic", "kind_of_order_is_decided_in_this_method": false}, "notes_on_the_results": {"notes": ["The anisotropy is not settled, since the spins' response to spin–orbit coupling comes out unstable. An unstable response may be the method's fault, or the calculated collinear order may be no minimum.", "The remaining notes are on the crystal's structure and ground state.", "The magnetic order is undecided, since the lowest states are too close to rank with confidence.", "In rougher runs, whose k-points may differ, another magnetic order lies only 1.3 meV per Mn or Cr atom above the one that is given, and has a gap in r²SCAN+U that is about 0.4 eV narrower."]}, "run_times": {"this_calculation": ["r²SCAN single point with force-theorem magnetic anisotropy, stopped by an error, 3 runs (66 atoms, 9 k-points, spin-polarised): 7.8 to 16 min each on 16 vCPUs, summing to 38 min."]}}